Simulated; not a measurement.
{"formula": "NaMn2CrCl8", "space_group": "P2/m", "property": "refractive index and optical absorption", "method": {"name": "r²SCAN+U by independent particles, moved to HSE06's gap, without excitons, local fields, phonons or spin–orbit coupling", "program": "dft", "known_error": "We have no test on magnets, and in our tests on 54 other crystals with direct gaps over 1.2 eV, it missed the refractive index measured below the gap by 3% on average."}, "notes": ["In a magnet one shift for all transitions is crude, and those within an ion's own shell, which colour many such crystals, are missing.", "The onsets share the error of HSE06's gap. In our tests on 44 magnetic insulators of 3d metals, HSE06 missed the measured gap, mostly an edge of absorption, by 0.7 eV on average, and was usually too wide.", "Coordinates of k are in the reciprocal axes of the conventional cell.", "The remaining notes are on the crystal's structure and ground state.", "In our tests on five chlorides and bromides, the gap in r²SCAN with a U was up to 1.5 eV too narrow.", "r²SCAN+U can choose the wrong magnetic order, or give one to a crystal that really has none."], "values": {"refractive_index_at_long_wavelengths": 1.91, "electronic_permittivity": 3.66, "refractive_index_at_589_nm": 2.01, "refractive_index_at_589_nm_by_polarisation": {"along b": 1.97, "at 24° from a": 2.02, "at 23° from c": 2.04}, "birefringence_at_long_wavelengths": 0.033, "birefringence_at_589_nm": 0.073, "abbe_number": null, "onset_of_direct_absorption_at_1_per_μm_eV": 2.78, "onset_above_band_gap_eV": 0.38, "onset_of_direct_absorption_at_10_per_μm_eV": 3.06, "direct_absorption_at_589_nm_per_μm": 0, "efficiency_of_an_ideal_solar_cell_0.5_μm_thick_by_direct_absorption_percent": 7.7}, "structure": {"cell": {"a": 5.802, "b": 7.652, "c": 6.055, "beta": 90.74}, "sites": [["Na", "1a", 0, 0, 0], ["Mn", "2l", 0.5, 0.2479, 0.5], ["Cr", "1b", 0, 0.5, 0], ["Cl", "2m", 0.2812, 0, 0.6588], ["Cl", "2n", 0.2565, 0.5, 0.6826], ["Cl", "4o", 0.2271, 0.2799, 0.168]], "relaxed_in": "r²SCAN+U (U = 1.7 eV on Mn and 1 eV on Cr)", "starting_structure": "a calculated one from the Alexandria database"}, "ground_state": {"method": "r²SCAN+U", "program": "dft", "energy_above_hull_meV_per_atom": 57, "magnetic_order": "ferromagnetic"}, "notes_on_the_results": {"notes": ["Every transition is moved up by 0.96 eV, which makes the least direct gap 2.46 eV, as in HSE06. The band gap in HSE06 is 2.40 eV, and without phonons nothing is absorbed between the two.", "The transition across r²SCAN+U's least direct gap, at the zone-boundary point k = (0.5, 0, −0.5), is forbidden or nearly so: its Kane energy 2|p|²/m is under 0.01 eV. The first transition at that point whose mean Kane energy is 1 eV or more lies 1.13 eV higher.", "Direct absorption that is under 1 per μm, but can still matter in a thick piece, begins at the least direct gap of 2.46 eV.", "Some polarisation reaches 1 per μm at 2.67 eV, and at 2.97 eV all of them do, a spread of 0.30 eV. The first polarisation lies at 42° from a and the last along b, 90° apart.", "Up to 9 eV, the mean ε₂, smoothed by 0.1 eV, has 5 peaks, of which the lowest in energy and the most prominent are 2.0 at 3.6 eV, 2.1 at 5.6 eV, 2.7 at 7.4 eV and 2.4 at 8.6 eV.", "The mean index rises by 0.1262 from 656 to 486 nm, for an Abbe number of 8.0, which doesn't count, since the crystal absorbs at or near those wavelengths.", "Sunlight (AM1.5G) offers 7.5 mA/cm² above the band gap of 2.40 eV, of which a film 500 nm thick on a mirror, with no reflection at its front, absorbs 4.0 by direct transitions. With only the radiative loss of a perfect absorber with that gap, a film's efficiency would be 7.7%."]}, "run_times": {"this_property": ["HSE06 single point with band energies (12 atoms, 36 k-points, bands at 7 k-points, spin-polarised): 49 s on 16 vCPUs (Intel Xeon).", "r²SCAN+U single point with independent-particle optics (12 atoms, 192 k-points, 96-point k-mesh for the optics, 127 bands, k·p interpolation between the k-points, spin-polarised): 37 s on 16 vCPUs (Intel Xeon).", "r²SCAN+U single point with independent-particle optics (12 atoms, 192 k-points, 1 k-point for the optics, 33 empty bands, spin-polarised): 50 s on 16 vCPUs (Intel Xeon).", "Together these used 36 vCPU-minutes."]}}